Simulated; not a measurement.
{"material": "amorphous SiO₂/largely crystalline HfO₂ with an oxide layer of 75% Ta and 25% Ce", "family": "dipole layers between amorphous silica and largely crystalline hafnia", "design": {"dopant": "Ce", "codopant": "Ta", "share": 75}, "added_cations_1e14_per_cm2": {"Ce": 1.81, "Ta": 5.44}, "method": "Learned potentials made this structure. NEP89 quenched the two films, and PET-MAD relaxed them, and then, with every mass set to 25 u, melted the middle of the stack at 5000 K, held it at 3200 K for 4.5 ps, cooled it to 1400 K in 9 ps and then to 100 K, and relaxed it. r²SCAN at 500 eV (PAW, Γ point, dipole correction) then relaxed it for up to 12 steps, towards 0.12 eV/Å. Atoms tagged 0 stayed where the potentials put them, and those tagged 2 moved as one body. The undoped stacks' and crystalline oxides' values were calculated beforehand in the DFT code, with the same PAW files. A threshold shift is the vacuum step of a blank, which is the same stack with a layer of HfO₂, less this stack's.", "check_against_measurements": "This method missed its check: for six elements, differences between mean shifts were 0.32 V off, where 0.25 was allowed and predicting no change gives 0.44. That supports a large change's direction, and not its size. The other quantities are unchecked. No measured shift was compared for Ce.", "limits": "There is no silicon channel, gate metal or fixed charge, and the layer was put at the interface by hand. The potentials have no explicit long-range electrostatics. PET-MAD's energies favour large dipoles more than r²SCAN's do, so it probably exaggerates differences between layers. The slab's free faces can set its gap. The melt's height is fixed by an assumed volume for each oxide, which the added thickness mostly repeats.", "note": "This is one small glass. Its step scatters from glass to glass by 0.6 to 1.2 V, depending on the layer, so only the mean of many is a prediction. A state's shares are as the DFT code divides it among the atoms, and another division would give other shares.", "zero_of_the_shifts": "The blank only adds HfO₂ to HfO₂, which should shift nothing, yet its vacuum step lies 0.26 ± 0.05 V from that of the stack with no layer, for an unknown cause. So the zero of these shifts is unsure by about that much, and those from the blank were mostly more negative than the measured ones.", "threshold_shift_of_all_cells_V": {"mean": -0.377, "standard_error": 0.063, "cells": 125, "mean_from_the_stack_with_no_layer": -0.113}, "r2SCAN": {"vacuum_step_hafnia_less_silica_eV": -1.318, "slab_gap_eV": 2.049, "highest_filled_state_shares": {"Si": 0.01, "O": 0.96, "Hf": 0.0, "Ta": 0.02, "Ce": 0.01}, "lowest_empty_state_shares": {"Si": 0.0, "O": 0.04, "Hf": 0.0, "Ta": 0.0, "Ce": 0.96}, "threshold_shift_V": -0.657, "largest_force_left_eV_per_angstrom": 0.114, "dopants": {"Ce": {"effective_coordination_number": 5.01, "oxygen_bond_angstrom": 2.209, "share_of_its_oxygens_on_Si": 0.27, "share_of_its_oxygens_on_Hf": 0.36}, "Ta": {"effective_coordination_number": 5.09, "oxygen_bond_angstrom": 1.942, "share_of_its_oxygens_on_Si": 0.25, "share_of_its_oxygens_on_Hf": 0.42}}, "Si_O_Si_bridges": 44, "oxygens_on_one_Si": 8, "O_O_bonds": 0}, "structure_from_the_learned_potentials": {"cell_angstrom": [10.5, 10.5, 30.0], "elements": "Si Si O O O Si O Si Si O O Si O O Si O O O O O O Si O O Si Si Si Si O O O Si O O O O Si O Si O O O O O Si O O O Si O O Si O Si O O Si O O O Si O Si O O O O O Si O Si O O O O Hf O Hf O Hf O O Hf O Hf Hf O O Hf O O O Hf O Hf O Hf O O O Hf O Hf O Hf Hf O Hf O O O O O O O O O O O O Hf O O O O Hf Hf O O Hf O O O Hf Hf Hf O Hf O O Hf O O O O O O O Ta O Ta Ta O Ta Ce O O O O O O Ta O O Ta O O O Ce O O", "tags": "011011000100011110110110101111011001110111111100100100111010000011000100212111112222122221121212211111221112212111212121221212121222212221112211111111111111111111111111111", "positions_angstrom": [[5.265, 9.789, 6.385], [7.564, 5.746, 9.46], [10.225, 0.214, 16.011], [4.364, 3.748, 6.79], [8.608, 5.154, 10.572], [0.876, 7.299, 12.106], [2.082, 4.79, 7.441], [4.171, 7.804, 8.399], [0.012, 1.104, 7.112], [3.407, 10.068, 12.203], [4.382, 6.175, 8.118], [0.307, 8.926, 6.121], [2.952, 1.602, 7.595], [5.762, 2.03, 14.899], [8.96, 8.921, 11.292], [3.976, 4.574, 15.292], [7.37, 8.29, 15.767], [5.263, 8.869, 7.763], [0.161, 3.754, 11.724], [8.501, 10.416, 10.851], [6.665, 4.502, 8.911], [3.666, 8.64, 11.444], [1.786, 2.936, 9.326], [0.81, 10.486, 6.224], [10.49, 2.362, 12.578], [8.231, 9.89, 6.358], [9.37, 1.469, 15.406], [6.454, 7.29, 11.881], [10.287, 8.544, 12.175], [3.733, 2.182, 12.292], [0.596, 0.721, 8.61], [6.53, 0.776, 14.208], [9.032, 1.928, 12.142], [3.448, 6.298, 5.75], [4.139, 8.991, 5.459], [7.658, 8.362, 12.05], [2.773, 1.002, 11.783], [7.11, 2.31, 10.499], [2.056, 1.378, 8.928], [2.307, 7.845, 11.637], [9.299, 8.168, 9.922], [1.247, 1.372, 12.268], [6.555, 6.683, 10.374], [5.54, 3.934, 13.363], [10.2, 4.83, 10.552], [6.679, 0.805, 12.599], [1.498, 8.148, 5.33], [10.365, 4.466, 8.917], [7.777, 1.229, 11.485], [6.758, 9.815, 5.699], [2.825, 8.132, 7.54], [6.02, 3.307, 9.823], [8.307, 6.558, 8.21], [2.994, 7.885, 5.933], [4.015, 8.368, 9.887], [2.784, 0.719, 10.171], [4.318, 3.717, 12.353], [8.932, 0.849, 6.749], [6.476, 6.465, 13.249], [9.318, 9.075, 5.432], [3.603, 5.219, 7.01], [0.397, 2.699, 7.002], [4.455, 2.186, 7.397], [5.073, 0.924, 6.56], [4.954, 3.963, 10.86], [0.469, 6.185, 10.986], [5.297, 2.321, 8.796], [10.45, 8.149, 7.539], [1.056, 3.74, 8.11], [5.025, 8.098, 12.16], [9.045, 8.014, 8.369], [8.076, 9.159, 7.791], [2.084, 5.656, 24.61], [5.453, 7.09, 20.317], [9.079, 5.656, 24.607], [0.366, 0.678, 20.578], [0.365, 9.747, 19.06], [3.801, 5.848, 20.532], [7.317, 2.071, 18.908], [7.396, 0.713, 20.477], [9.072, 2.847, 24.666], [2.078, 0.406, 24.616], [0.33, 1.698, 24.244], [0.334, 0.444, 22.661], [9.131, 8.416, 19.35], [9.086, 9.535, 23.147], [9.084, 0.408, 24.618], [0.329, 3.171, 22.858], [3.831, 6.946, 24.243], [1.881, 8.756, 17.292], [7.406, 7.207, 18.633], [5.581, 8.096, 24.67], [7.206, 5.953, 20.496], [5.577, 0.406, 24.603], [1.984, 8.362, 19.62], [7.339, 0.439, 22.66], [2.082, 4.284, 23.139], [5.665, 10.401, 17.732], [2.066, 4.498, 20.99], [3.18, 6.875, 18.759], [5.571, 3.246, 19.214], [8.925, 7.025, 20.791], [9.076, 4.282, 23.141], [7.317, 5.692, 22.661], [0.28, 5.7, 20.56], [3.918, 0.56, 20.528], [8.026, 0.804, 14.86], [5.574, 4.286, 23.143], [2.084, 2.848, 24.667], [0.367, 7.16, 19.23], [2.081, 8.098, 24.669], [2.035, 9.811, 21.063], [2.122, 1.815, 20.812], [1.003, 1.559, 18.476], [7.336, 8.417, 22.858], [2.479, 0.712, 16.293], [5.576, 5.654, 24.621], [9.2, 9.845, 21.025], [3.819, 0.437, 22.655], [9.292, 1.863, 20.331], [5.582, 9.528, 23.14], [5.574, 2.846, 24.667], [2.142, 7.009, 21.053], [3.832, 8.413, 22.85], [5.642, 9.82, 20.904], [3.826, 1.697, 24.237], [2.172, 3.171, 19.358], [3.828, 3.16, 22.842], [5.542, 4.574, 21.0], [7.33, 6.946, 24.245], [0.334, 8.417, 22.848], [0.336, 5.694, 22.656], [7.324, 3.166, 22.848], [8.871, 3.442, 18.931], [0.334, 6.95, 24.239], [2.083, 9.534, 23.141], [3.835, 5.69, 22.659], [5.703, 8.707, 18.92], [9.005, 4.516, 20.847], [3.8, 4.377, 19.095], [7.327, 1.7, 24.239], [9.086, 8.096, 24.67], [9.016, 4.988, 17.345], [5.58, 1.82, 20.708], [2.002, 5.818, 16.493], [1.164, 6.636, 13.544], [7.52, 9.691, 19.167], [3.73, 9.474, 19.231], [2.33, 5.419, 14.508], [7.868, 3.861, 14.813], [8.209, 6.915, 16.698], [1.079, 0.09, 17.265], [9.363, 2.573, 16.627], [9.477, 4.388, 15.559], [4.64, 1.108, 16.646], [0.387, 4.143, 19.113], [6.45, 5.81, 15.977], [5.549, 3.234, 17.068], [3.084, 4.686, 12.836], [0.79, 4.368, 14.827], [5.575, 10.078, 14.72], [3.029, 7.308, 16.878], [3.416, 7.21, 14.94], [3.836, 1.852, 18.816], [5.832, 4.102, 15.291], [7.162, 4.568, 19.048], [4.873, 7.889, 17.078], [9.444, 8.122, 17.346], [5.627, 7.79, 14.777], [9.204, 6.221, 15.2], [10.223, 2.261, 14.23]]}, "structure_after_r2SCAN": {"cell_angstrom": [10.5, 10.5, 30.0], "elements": "Si Si O O O Si O Si Si O O Si O O Si O O O O O O Si O O Si Si Si Si O O O Si O O O O Si O Si O O O O O Si O O O Si O O Si O Si O O Si O O O Si O Si O O O O O Si O Si O O O O Hf O Hf O Hf O O Hf O Hf Hf O O Hf O O O Hf O Hf O Hf O O O Hf O Hf O Hf Hf O Hf O O O O O O O O O O O O Hf O O O O Hf Hf O O Hf O O O Hf Hf Hf O Hf O O Hf O O O O O O O Ta O Ta Ta O Ta Ce O O O O O O Ta O O Ta O O O Ce O O", "tags": "011011000100011110110110101111011001110111111100100100111010000011000100212111112222122221121212211111221112212111212121221212121222212221112211111111111111111111111111111", "positions_angstrom": [[5.265, 9.789, 6.385], [7.584, 5.735, 9.438], [10.481, 0.029, 15.831], [4.364, 3.748, 6.79], [8.62, 5.153, 10.566], [0.985, 7.209, 12.128], [2.082, 4.79, 7.441], [4.171, 7.804, 8.399], [0.012, 1.104, 7.112], [3.425, 10.008, 12.184], [4.382, 6.175, 8.118], [0.307, 8.926, 6.121], [2.952, 1.602, 7.595], [5.982, 1.847, 14.849], [9.076, 8.845, 11.304], [4.267, 4.564, 15.243], [7.713, 8.085, 15.597], [5.263, 8.869, 7.763], [0.188, 3.73, 11.697], [8.649, 10.343, 10.84], [6.665, 4.502, 8.911], [3.743, 8.582, 11.457], [1.786, 2.934, 9.324], [0.81, 10.486, 6.224], [10.56, 2.324, 12.518], [8.231, 9.89, 6.358], [9.552, 1.265, 15.327], [6.533, 7.26, 11.808], [10.406, 8.466, 12.184], [3.834, 2.088, 12.291], [0.596, 0.721, 8.61], [6.72, 0.603, 14.119], [9.098, 1.888, 12.114], [3.448, 6.298, 5.75], [4.139, 8.991, 5.459], [7.768, 8.285, 12.06], [2.841, 0.953, 11.752], [7.222, 2.219, 10.396], [2.056, 1.378, 8.928], [2.433, 7.717, 11.674], [9.362, 8.108, 9.917], [1.315, 1.344, 12.211], [6.588, 6.73, 10.283], [5.744, 3.722, 13.326], [10.213, 4.822, 10.546], [6.782, 0.702, 12.51], [1.498, 8.148, 5.33], [10.365, 4.466, 8.917], [7.884, 1.157, 11.414], [6.758, 9.815, 5.699], [2.825, 8.132, 7.54], [6.109, 3.251, 9.796], [8.307, 6.558, 8.21], [2.994, 7.885, 5.933], [4.035, 8.364, 9.885], [2.831, 0.712, 10.141], [4.489, 3.592, 12.349], [8.932, 0.849, 6.749], [6.551, 6.301, 13.082], [9.318, 9.075, 5.432], [3.603, 5.219, 7.01], [0.397, 2.699, 7.002], [4.455, 2.186, 7.397], [5.073, 0.924, 6.56], [5.086, 3.885, 10.869], [0.52, 6.145, 10.99], [5.297, 2.321, 8.796], [10.45, 8.149, 7.539], [1.056, 3.74, 8.11], [5.138, 8.092, 12.136], [9.045, 8.014, 8.369], [8.076, 9.159, 7.791], [2.404, 5.431, 24.467], [5.788, 6.855, 20.181], [9.399, 5.431, 24.463], [0.671, 0.459, 20.442], [0.672, 9.532, 18.919], [4.119, 5.626, 20.393], [7.617, 1.841, 18.781], [7.71, 0.483, 20.338], [9.392, 2.622, 24.523], [2.398, 0.181, 24.473], [0.65, 1.473, 24.101], [0.654, 0.219, 22.517], [9.456, 8.182, 19.206], [9.406, 9.31, 23.003], [9.404, 0.182, 24.475], [0.649, 2.946, 22.715], [4.151, 6.721, 24.099], [2.197, 8.592, 17.178], [7.74, 6.978, 18.477], [5.901, 7.871, 24.526], [7.536, 5.712, 20.351], [5.897, 0.181, 24.459], [2.303, 8.15, 19.505], [7.659, 0.214, 22.517], [2.402, 4.059, 22.996], [6.007, 10.202, 17.654], [2.382, 4.277, 20.847], [3.52, 6.666, 18.65], [5.885, 3.022, 19.103], [9.251, 6.789, 20.642], [9.396, 4.056, 22.997], [7.637, 5.467, 22.517], [0.593, 5.474, 20.417], [4.224, 0.338, 20.388], [8.238, 0.59, 14.728], [5.894, 4.061, 23.0], [2.404, 2.623, 24.524], [0.7, 6.942, 19.1], [2.401, 7.873, 24.525], [2.348, 9.599, 20.923], [2.426, 1.599, 20.673], [1.278, 1.35, 18.329], [7.656, 8.192, 22.714], [2.729, 0.532, 16.166], [5.896, 5.429, 24.478], [9.526, 9.612, 20.883], [4.139, 0.212, 22.512], [9.595, 1.633, 20.192], [5.902, 9.302, 22.996], [5.894, 2.621, 24.524], [2.468, 6.794, 20.929], [4.152, 8.188, 22.706], [5.965, 9.588, 20.759], [4.146, 1.472, 24.093], [2.472, 2.952, 19.223], [4.148, 2.935, 22.698], [5.867, 4.345, 20.858], [7.65, 6.72, 24.101], [0.654, 8.192, 22.704], [0.656, 5.468, 22.512], [7.644, 2.941, 22.704], [9.176, 3.204, 18.773], [0.654, 6.725, 24.095], [2.403, 9.309, 22.998], [4.155, 5.464, 22.515], [6.035, 8.477, 18.808], [9.314, 4.287, 20.71], [4.106, 4.147, 18.971], [7.647, 1.475, 24.095], [9.406, 7.871, 24.527], [9.343, 4.782, 17.206], [5.883, 1.583, 20.579], [2.23, 5.682, 16.42], [1.296, 6.507, 13.546], [7.85, 9.453, 19.043], [4.057, 9.253, 19.101], [2.55, 5.326, 14.447], [8.078, 3.66, 14.751], [8.539, 6.714, 16.542], [1.324, -0.11, 17.114], [9.55, 2.334, 16.574], [9.738, 4.147, 15.431], [4.908, 0.851, 16.567], [0.694, 3.922, 18.979], [6.762, 5.638, 15.882], [5.802, 3.035, 16.977], [3.294, 4.608, 12.797], [1.104, 4.16, 14.769], [5.802, 9.889, 14.656], [3.31, 7.131, 16.786], [3.62, 7.128, 14.844], [4.131, 1.616, 18.686], [6.079, 3.929, 15.24], [7.479, 4.337, 18.897], [5.182, 7.706, 16.957], [9.789, 7.907, 17.196], [5.89, 7.58, 14.722], [9.481, 5.97, 15.03], [10.329, 2.199, 14.185]]}, "run_times": ["melt and quench of 2 cells with the learned potential PET-MAD, 64 runs (171 atoms): 2,213 to 5,624 s each on 4 vCPUs (AMD EPYC, Intel Xeon).", "r²SCAN relaxation, 128 runs (171 atoms): 453 to 12,162 s each on 16 vCPUs (AMD EPYC, Intel Xeon).", "HSE06 single point, 4 runs (171 atoms): 829 to 1,451 s each on 16 vCPUs (Intel Xeon)."]}